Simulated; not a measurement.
{"formula": "La2Rh3Ir", "space_group": "R-3m", "property": "surface energy and work function", "of": {"face": "(0 1 -1 2)", "terminations": ["La, with 2 Rh at 0.96 Å beneath it as cut", "RhIr, with La at 0.96 Å beneath it as cut"]}, "method": {"name": "r²SCAN on a slab", "program": "dft", "known_error": "In our r²SCAN tests, work functions were 0.2 eV too low on average and up to 0.7 (37 faces of 16 crystals), and five elements' mean surface energies within 21% of measurement; compounds' are untested."}, "notes": ["The surface stress is rough: in our test on one face of a metal, it went from 0.8 to 1.9 N/m with the mesh and the thickness.", "The slab's two sides differ, so its energy and stress are their means, and any pair of numbers is in the order of the terminations.", "The slab is bare and stoichiometric. A learned potential (PET-OMat) chose its cut and starting positions, from which r²SCAN relaxed it, with its middle held. A reconstruction may have been missed, and no other thickness was tried.", "The values leave out spin–orbit coupling."], "structure": {"cell": {"a": 5.419, "c": 13.277}, "sites": [["La", "6c", 0, 0, 0.3748], ["Rh", "9d", 0.5, 0, 0.5], ["Ir", "3a", 0, 0, 0]], "relaxed_in": "r²SCAN", "starting_structure": "a calculated one from the Alexandria database", "slab": {"atoms": 24, "thickness_A": 15.3, "surface_cell": {"a": 5.42, "b": 5.42, "gamma": 90.0}}}, "values": {"mean_surface_energy_J_per_m2": 1.74, "work_function_eV": [2.51, 3.97], "mean_tensile_surface_stress_averaged_over_directions_N_per_m": 1.8, "outer_atoms_move_out_from_slab_middle_A": [{"La": 0.08}, {"Rh": -0.2, "Ir": -0.3}]}, "ground_state": {"method": "r²SCAN", "program": "dft", "energy_above_hull_meV_per_atom": 0, "magnetic_order": "none"}, "notes_on_the_results": {"notes": ["The cut breaks 23.8 La–Rh (3.18 Å), 10.2 La–Ir (3.18 Å), 6.8 La–La (3.32 Å), 6.8 Rh–Ir (2.71 Å) and 6.8 Rh–Rh (2.71 Å) bonds per nm², for the two new faces together.", "Another cut of this face gives 1.63 J/m², as the mean of its two sides.", "Another cut of this face gives 1.68 J/m²."]}, "run_times": {"this_property": ["The learned potential PET-OMat, first guess at the structure, which DFT may not use (6 atoms): 9 s on 4 vCPUs (AMD EPYC).", "The learned potential PET-OMat, screening and relaxations of candidate slabs, 3 runs (at most 112 atoms): from 53 s (1 face) to 6.5 min (12 faces) on 16 vCPUs (AMD EPYC), summing to 8.3 min.", "r²SCAN relaxation in a fixed cell, 7 runs (cell with vacuum): from 47 s (24 atoms, 49 k-points, 5 steps) to 6.8 min (48 atoms, 25 k-points, 11 steps) on 16 vCPUs (Intel Xeon), summing to 18 min.", "r²SCAN single point, 11 runs: from 30 s (24 atoms, 100 k-points, cell with vacuum) to 6.3 min (48 atoms, 60 k-points, cell with vacuum) on 16 vCPUs (Intel Xeon), summing to 23 min.", "r²SCAN single point, 3 runs (6 atoms): from 66 s (1,500 k-points) to 2.1 min (1,700 k-points) on 4 vCPUs (Intel Xeon), summing to 4.5 min.", "Together these used 14 vCPU-hours.", "These runs were for 7 cuts of its faces together."]}}